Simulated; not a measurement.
{"formula": "SrSnSb", "space_group": "P4/nmm", "property": "plasma frequency and Fermi velocity", "method": {"name": "r²SCAN+rVV10", "program": "The DFT code and BoltzTraP2 26.3.1", "known_error": "In our tests on 28 metals, its plasma frequencies missed the measured ones by 13% in the median and were mostly too high, most of all in the magnets Fe and FeSn, at 1.7 and 2.6 times the measured."}, "notes": ["BoltzTraP2 interpolated the bands from 252 irreducible k-points. The sums over the Fermi surface are at 300 K, without spin–orbit coupling. The plasma frequency is Drude's, unscreened. All electrons are taken to have one mean free path λ, which isn't calculated. Correlations that make electrons heavier are left out."], "values": {"plasma_frequency_eV": 3.77, "rms_fermi_velocity_1e5_m_per_s": 7.69, "resistivity_times_mean_free_path_1e-16_ohm_m2": 29.2, "lowest_plasma_frequency_eV": 2.28, "highest_plasma_frequency_eV": 4.32, "resistivity_times_mean_free_path_along_best_axis_1e-16_ohm_m2": 23.9, "resistivity_times_mean_free_path_along_worst_axis_1e-16_ohm_m2": 52.5}, "structure": {"origin_choice": 2, "cell": {"a": 4.636, "c": 9.524}, "sites": [["Sr", "2c", 0.25, 0.25, 0.1824], ["Sn", "2c", 0.25, 0.25, 0.5411], ["Sb", "2c", 0.25, 0.25, 0.83]], "relaxed_in": "r²SCAN+rVV10", "starting_structure": "a calculated one from the Alexandria database"}, "ground_state": {"method": "r²SCAN+rVV10", "program": "dft", "energy_above_hull_meV_per_atom": 68, "magnetic_order": "none"}, "notes_on_the_results": {"notes": ["The plasma frequency is 4.32 eV in the ab plane and 2.28 along c, with a root mean square of 3.77. On their own k-mesh, these sums have 0.31 states per eV and atom at the Fermi level.", "The resistivity times λ is 23.9 × 10⁻¹⁶ Ω m² in the ab plane and 52.5 along c, with a harmonic mean of 29.2."]}, "run_times": {"this_property": ["r²SCAN+rVV10 single point with band energies (6 atoms, 216 k-points, bands at 50 k-points): 13 s on 4 vCPUs (AMD EPYC).", "r²SCAN+rVV10 single point with band energies, 4 runs (6 atoms, 216 k-points): from 8 s (bands at 108 k-points) to 11 s (bands at 320 k-points) on 16 vCPUs (AMD EPYC), summing to 38 s.", "BoltzTraP2, band interpolation and Boltzmann transport, 3 runs (6 atoms, 4 bands): from 4 s (252 irreducible k-points) to 7 s (50 irreducible k-points) on 4 vCPUs (Intel Xeon), summing to 16 s.", "Together these used 12 vCPU-minutes."]}}